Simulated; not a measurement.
{"formula": "GdTaO4", "space_group": "P2/c", "property": "orbital make-up of the electronic states", "method": {"name": "r²SCAN, with Löwdin's projections of the states", "program": "our DFT code", "known_error": "In our tests on 61 crystals, our DFT code and VASP agreed within 0.05 eV on a centre and 1 point on a share nine times in ten, but another choice of orbitals often changes a share by 10 to 60% of itself, and typically moves a centre by 0.1 eV, or by 0.3 for an early metal's d and 0.7 for a metal's p."}, "notes": ["Our DFT code projects the states on free atoms' orbitals, made orthogonal by Löwdin's method, and our own script averages over energy, so counts and shares are approximate.", "A shell's centre is the mean energy of the middle 80% of its filled states, over all its element's atoms, and its marks are the means around their 10% and 90% points. Its count includes its share of the bonds, so a formally empty shell has one too.", "What a shell has below the lowest energy that is counted, as in the 2s bands of N, O and F, is left out, so its count can be short.", "r²SCAN puts Gd's filled 4f states about 3 eV too high, and its empty ones too low.", "Energies are from the valence-band top, and states are counted down to −12 eV. A shell may have gaps between its marks, so its centre is a mean and needn't be a level. Weight in a distant band can pull a mark far out, and the centre too.", "The shares of the highest filled and the lowest empty state are means over any states that are degenerate with them. Those within 0.3 eV can differ, since a flatter band nearby can outweigh that state.", "The rest of the states lies in shells that aren't named, such as most elements' outer s, or in no orbital, as between the atoms. Most metals' empty p shells aren't projected on, so their neighbours' counts and shares take in part of that weight.", "The d shell of Gd is wide enough to take in part of the neighbours' states, so its weight in the filled states can be too high.", "These states are calculated without spin–orbit coupling, which would split Gd 4f and Ta 5d.", "The remaining notes are on the crystal's structure and ground state.", "In a wide-gap oxide of Ti, V, Nb, Ta, Mo or W, the gap in r²SCAN is typically 0 to 15% below the measured edge of absorption, by our tests.", "r²SCAN can choose the wrong magnetic order, or give one to a crystal that really has none."], "structure": {"cell": {"a": 5.167, "b": 5.514, "c": 5.356, "beta": 96.68}, "sites": [["Gd", "2e", 0, 0.2342, 0.25], ["Ta", "2f", 0.5, 0.6914, 0.25], ["O", "4g", 0.2534, 0.0876, 0.604], ["O", "4g", 0.2713, 0.437, 0.9921]], "relaxed_in": "r²SCAN", "starting_structure": "a calculated one from the Materials Project"}, "values": {"filled_shells": {"Gd 5d": {"electrons_per_atom": 1.1, "centre_eV": -2.76, "lower_mark_eV": -4.4, "upper_mark_eV": -0.9}, "Gd 4f": {"electrons_per_atom": 7.1, "centre_eV": -1.99, "lower_mark_eV": -2.5, "upper_mark_eV": -1.3}, "Ta 5d": {"electrons_per_atom": 2.3, "centre_eV": -3.44, "lower_mark_eV": -4.5, "upper_mark_eV": -1.5}, "O 2p": {"electrons_per_atom": 4.9, "centre_eV": -2.12, "lower_mark_eV": -4.2, "upper_mark_eV": -0.5}}, "shares_within_0.3_eV_of_the_valence_band_top_percent": {"O 2p": 92, "Gd 4f": 3, "Gd 5d": 1, "Ta 5d": 1, "the rest": 2}, "shares_within_0.3_eV_of_the_conduction_band_bottom_percent": {"Ta 5d": 56, "Gd 4f": 23, "O 2p": 10, "Gd 5d": 9, "the rest": 3}, "shares_of_the_highest_filled_state_percent": {"O 2p": 96, "Gd 4f": 1, "Gd 5d": 1, "the rest": 2}, "shares_of_the_lowest_empty_state_percent": {"Ta 5d": 63, "Gd 5d": 16, "Gd 4f": 10, "O 2p": 8, "the rest": 3}}, "ground_state": {"method": "r²SCAN", "program": "our DFT code", "energy_above_hull_meV_per_atom": 0, "magnetic_order": "antiferromagnetic"}, "run_times": {"this_property": ["Our DFT code, r²SCAN single point with density of states (12 atoms, 5×5×5 k-mesh, 1,210-point k-mesh for the density of states, spin-polarised): 1.9 min on 16 vCPUs (Intel Xeon)."]}}